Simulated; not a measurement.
{"formula": "Ag3Zn2", "space_group": "Immm", "property": "optical response and colour of a metal", "method": {"name": "r²SCAN", "program": "dft", "known_error": "In our tests on 21 metals, its reflectance near 633 nm missed the measured one by 4 percentage points in the median, but by 19 to 28 in copper, TiN and AuAl₂, and in an earlier test by 38 in VN."}, "notes": ["The spectrum is that of independent particles, without local fields or spin–orbit coupling. The free electrons' damping isn't calculated, but taken as 0.1 eV. The transitions between bands are smeared by 0.1 eV, and their lifetimes, which would smooth peaks and dips, are left out.", "A reflectance is a flat surface's at normal incidence, and the colour is that of its mirror reflection in daylight. They and ε are means over polarisations. The film is free-standing and has that mean ε, and the sunlight is AM1.5G. The sphere is far smaller than the wavelength, and a value for a range is a mean over photon energy.", "r²SCAN puts the filled d bands of Ag too high, so any transitions from them begin too low, in a true metal by some tenths of an eV.", "The lowest plasmon is taken as the first energy at which ε₁ rises through zero with an ε₂ under 2, or under 5 if that zero is sharp."], "structure": {"cell": {"a": 2.99, "b": 3.558, "c": 14.936}, "sites": [["Ag", "2a", 0, 0, 0], ["Ag", "4i", 0, 0, 0.194], ["Zn", "4i", 0, 0, 0.4002]], "relaxed_in": "r²SCAN", "starting_structure": "a calculated one from the Alexandria database"}, "values": {"unscreened_plasma_energy_of_free_electrons_eV": 8.87, "least_unscreened_plasma_energy_over_polarisations_eV": 7.46, "polarisation_of_plasmon_and_onset": "along b", "lowest_plasmon_eV": null, "interband_onset_eV": null, "reflectance_percent": {"450 nm": 65, "550 nm": 76, "633 nm": 84, "650 nm": 86}, "permittivity_at_633_nm": {"ε1": -16, "ε2": 6.4}, "interband_ε2": {"0.5 eV": 45, "0.75 eV": 31, "1 eV": 14, "1.25 eV": 6.5, "1.5 eV": 4.6, "2 eV": 5.7, "3 eV": 6.9, "5 eV": 3.4}, "plasmonic_quality_−ε1/ε2_at_633_nm": 2.5, "colour_CIELAB": {"L*": 90, "a*": 2, "b*": 9, "C*": 9}, "sunlight_absorbed_by_an_opaque_piece_percent": 15, "daylight_through_a_10_nm_film_percent": 39, "width_of_hyperbolic_range_eV": 0.0, "absorption_of_a_small_sphere_in_water_um2_per_um3": {"400 to 700 nm": 22, "700 to 1350 nm": 0.89}, "mean_interband_ε2_from_800_to_2500_nm": 19}, "ground_state": {"method": "r²SCAN", "program": "dft", "energy_above_hull_meV_per_atom": 17, "magnetic_order": "none"}, "notes_on_the_results": {"notes": ["The free electrons' plasma energy is 8.87 eV (9.4 along a, 9.6 along b and 7.5 along c). The plasmon is given for light polarised along b, where the crystal conducts best. That polarisation's ε₁ first rises through zero at 7.46 eV, but with an ε₂ of 2.1 that is too damped to count as a plasmon. With such a loss a zero counts only if its width is under a fifth of its energy, and this one's width is 6.06 eV. That polarisation has no plasmon up to 22 eV.", "Up to 8 eV, the mean ε₂ of the transitions between bands has a local peak of 6.9 at 2.9 eV. For light polarised along b, the ε₂ of the transitions between bands is already over 1 at 0.3 eV, the lowest energy that is looked at, so no onset is given. But it falls under 1 higher up. Counting only energies below 5 eV, it stays there longest from 0.95 eV, and that stretch ends at 1.32 eV.", "The absorption of a small sphere of it in water has no strong, clear peak between 0.5 and 5 eV, but rises to 127 μm² per μm³ by 5 eV. The sphere's plasmon needs ε₁ near −3.5 and a small ε₂.", "From 7.46 eV to 7.58 eV, ε₁ is negative for one polarisation and positive for another. But to count as hyperbolic it has to be larger in size than ε₂ in both, and no such range is 0.05 eV wide. Within that stretch it comes nearest at 7.52 eV, where ε is −0.02 + 2.5i along a, 0.04 + 2.1i along b and −0.04 + 2.4i along c."]}, "run_times": {"this_property": ["r²SCAN single point with independent-particle optics (5 atoms, 720 k-points, 180-point k-mesh for the optics, 67 bands, k·p interpolation between the k-points): 72 s on 4 vCPUs (Intel Xeon)."]}}